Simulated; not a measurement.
{"formula": "Rb3Na4Au4", "space_group": "Immm", "property": "Mössbauer parameters", "of": {"nucleus": "197Au"}, "method": {"name": "r²SCAN", "program": "dft", "known_error": "Those of linear gold(I) were 11 to 38% too small, and those of square-planar gold(III) up to 1.9 mm/s off, most of all where the measured one is near zero."}, "notes": ["Spin–orbit coupling is left out, which can move the gradients at and beside Au. In our tests it moved some heavy elements' by next to nothing, and Bi's in Bi₂Se₃ by over half.", "Where the asymmetry is near 1, the signs and Vzz's axis say little.", "The line was fitted to shifts from −1.47 to +2.45 mm/s, so one outside that range may be further off."], "values": {"sites": {"Au1": {"isomer_shift_mm_per_s": null, "quadrupole_splitting_mm_per_s": 1.57, "Vzz_1e21_V_per_m2": 12.9, "asymmetry": 0.96, "Vzz_axis": "along a"}, "Au2": {"isomer_shift_mm_per_s": null, "quadrupole_splitting_mm_per_s": 1.5, "Vzz_1e21_V_per_m2": 13.7, "asymmetry": 0.42, "Vzz_axis": "along c"}}}, "structure": {"cell": {"a": 4.976, "b": 8.398, "c": 16.522}, "sites": [["Rb", "2a", 0, 0, 0], ["Rb", "4j", 0.5, 0, 0.3813], ["Na", "8l", 0, 0.3007, 0.3254], ["Au", "4h", 0, 0.1732, 0.5], ["Au", "4i", 0, 0, 0.2169]], "relaxed_in": "r²SCAN", "starting_structure": "a calculated one from the Alexandria database"}, "ground_state": {"method": "r²SCAN", "program": "dft", "energy_above_hull_meV_per_atom": 28, "magnetic_order": "none"}, "notes_on_the_results": {"notes": ["The parameters are for atoms at rest. Velocities are for the γ ray of 77.3 keV. The splitting has the sign of eQVzz, for the ground level's tabulated quadrupole moment Q of +547 mb (Stone, IAEA, INDC(NDS)-0833, 2021). A site's number counts its element's sites in the structure's order.", "At Au1 the isomer shift comes out as +7.14 mm/s.", "At Au2 the isomer shift comes out as +6.58 mm/s.", "By Löwdin's projections in the DFT code, Au1's d orbitals hold 9.93 electrons, and dxy + dx²−y² − (dxz + dyz)/2 − dz² is −0.01, with z along the axis of Vzz; Au2's d orbitals hold 9.93 electrons, and dxy + dx²−y² − (dxz + dyz)/2 − dz² is −0.01, with z along the axis of Vzz. These counts move charge from anions to cations, so they compare only between sites with like neighbours, and to about 0.03 electron. A positive imbalance makes Vzz more positive, but uneven p orbitals, which aren't counted, often outweigh it.", "The isomer shift is against a source in Pt, from the density at the nucleus by a straight line that is fitted to the measured shifts of 12 sites. It misses those by nearly a fifth of their range, so the shift isn't given as a value."]}, "run_times": {"this_property": ["r²SCAN single point with electric field gradients (11 atoms, 648 k-points): 67 s on 4 vCPUs (Intel Xeon).", "r²SCAN single point with electric field gradients on a coarser k-mesh as a check (11 atoms, 240 k-points): 31 s on 4 vCPUs (Intel Xeon).", "r²SCAN single point (11 atoms, 240 k-points): 55 s on 4 vCPUs (Intel Xeon).", "Together these used 10 vCPU-minutes."]}}